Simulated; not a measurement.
{"formula": "ZrNbMn", "space_group": "I4mm", "property": "orbital make-up of the electronic states", "method": {"name": "r²SCAN, with Löwdin's projections of the states", "program": "our DFT code", "known_error": "In our tests on 61 crystals, our DFT code and VASP agreed within 0.05 eV on a centre and 1 point on a share nine times in ten, but another choice of orbitals often changes a share by 10 to 60% of itself, and typically moves a centre by 0.1 eV, or by 0.3 for an early metal's d and 0.7 for a metal's p."}, "notes": ["Our DFT code projects the states on free atoms' orbitals, made orthogonal by Löwdin's method, and our own script averages over energy, so counts and shares are approximate.", "A shell's centre is the mean energy of the middle 80% of its filled states, over all its element's atoms, and its marks are the means around their 10% and 90% points. Its count includes its share of the bonds, so a formally empty shell has one too.", "Energies are from the Fermi level, and states are counted down to −12 eV, or −17 for Zr 4d and Nb 4d. A shell may have gaps between its marks, so its centre is a mean and needn't be a level. Weight in a distant band can pull a mark far out, and the centre too.", "Densities of states are of both spins, and are converged to about 5%, except beside narrow peaks and in dips. Those at the Fermi level are averaged over about 0.1 eV, so beside a steep edge they take in its tail.", "The rest of the states lies in shells that aren't named, such as most elements' outer s, or in no orbital, as between the atoms. Most metals' empty p shells aren't projected on, so their neighbours' counts and shares take in part of that weight.", "The remaining notes are on the crystal's structure and ground state.", "r²SCAN can give a metal moments that are too large, or that the real one lacks, and can choose the wrong order.", "r²SCAN's large moments on Mn made several metals' volumes over 5% too large in our tests."], "caution": "The crystal's structure or ground state is in some doubt; see the notes after the results.", "values": {"filled_shells": {"Zr 4d": {"electrons_per_atom": 3.1, "centre_eV": -1.65, "lower_mark_eV": -3.5, "upper_mark_eV": -0.4}, "Nb 4d": {"electrons_per_atom": 4.4, "centre_eV": -1.86, "lower_mark_eV": -3.6, "upper_mark_eV": -0.5}, "Mn 3d": {"electrons_per_atom": 5.6, "centre_eV": -2.57, "lower_mark_eV": -3.6, "upper_mark_eV": -0.8}}, "states_at_the_fermi_level_per_eV_per_atom": 0.6, "mean_states_per_eV_per_atom_in_ranges_from_the_fermi_level": {"−1.5 to 0 eV": 1.2, "−0.3 to 0 eV": 0.89, "0 to 0.3 eV": 0.79, "0 to 1.5 eV": 0.99}, "shares_at_the_fermi_level_percent": {"Zr 4d": 33, "Nb 4d": 29, "Mn 3d": 24, "the rest": 15}, "states_at_the_fermi_level_per_eV_per_atom_of_its_element": {"Zr 4d": 0.59, "Nb 4d": 0.53, "Mn 3d": 0.43}}, "structure": {"cell": {"a": 3.3, "c": 10.238}, "sites": [["Zr", "2a", 0, 0, 0], ["Nb", "2a", 0, 0, 0.3154], ["Mn", "2a", 0, 0, 0.6906]], "relaxed_in": "r²SCAN", "starting_structure": "a calculated one from the Alexandria database"}, "ground_state": {"method": "r²SCAN", "program": "our DFT code", "energy_above_hull_meV_per_atom": 162, "magnetic_order": "ferrimagnetic", "kind_of_order_is_decided_in_this_method": false}, "notes_on_the_results": {"notes": ["Within 1.5 eV of the Fermi level the density of states, per eV and atom and averaged over about 0.1 eV, is highest (1.80) at −0.95 eV. It stays above half of that from −1.78 to −0.12 eV, which reaches beyond those 1.5 eV. Within 1.5 eV of the Fermi level it is lowest (0.60) at the Fermi level.", "The remaining notes are on the crystal's structure and ground state.", "The magnetic order is undecided, since the lowest states are too close to rank with confidence."]}, "run_times": {"this_property": ["Our DFT code, r²SCAN single point with density of states (3 atoms, 11×11×11 k-mesh, 21×21×21 k-mesh for the density of states, spin-polarised): 57 s on 16 vCPUs (Intel Xeon)."]}}